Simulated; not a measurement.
{"formula": "Cs2CuF6", "space_group": "I4/mmm", "property": "band gap and magnetic moments under pressure", "method": {"name": "r²SCAN, from cells of slightly less and more volume with the shape and atoms relaxed, at 0 K", "program": "dft", "known_error": "In our tests of r²SCAN on nine mostly stiff crystals without moments, the gap's dE/d ln V was on average 1.0 eV from the measured one and its dE/dP 7 meV per GPa, though a soft crystal's error per GPa can be many times that, and those tests say nothing of a magnet's slopes."}, "notes": ["The remaining notes are on the crystal's structure and ground state.", "r²SCAN can choose the wrong magnetic order, or give one to a crystal that really has none."], "caution": "Some of these results are doubtful; see the notes after them.", "values": {"gap_slope_with_pressure_meV_per_GPa": -30.0, "gap_slope_with_log_volume_eV": 0.57, "least_direct_gap_slope_with_log_volume_eV": 0.57, "log_moment_slope_with_log_volume": 0.02, "hydrostatic_bulk_modulus_GPa": 19.2}, "structure": {"cell": {"a": 6.425, "c": 8.615}, "sites": [["Cs", "4d", 0, 0.5, 0.25], ["Cu", "2a", 0, 0, 0], ["F", "4e", 0, 0, 0.2038], ["F", "8h", 0.2047, 0.2047, 0]], "relaxed_in": "r²SCAN", "starting_structure": "a measured one from the Crystallography Open Database"}, "ground_state": {"method": "r²SCAN", "program": "dft", "energy_above_hull_meV_per_atom": 0, "band_gap_eV": 0.31, "magnetic_order": "ferromagnetic", "kind_of_order_is_decided_in_this_method": false}, "notes_on_the_results": {"notes": ["With 1% less and more volume (steps of 0.01 in ln V), and the shape and atoms relaxed, in the same magnetic order, the pressure changes by +0.20 and −0.19 GPa, which is a bulk modulus of 19.2 GPa. Each 1% of volume changes a by 0.34% and c by 0.32%.", "The r²SCAN gap changes by −6 meV when squeezed and by +6 meV when stretched, so dE/d ln V is 0.57 eV and dE/dP is −30.0 meV per GPa.", "The gap stays direct, so the least direct gap has nearly the same slope.", "The integral of the spin density's size, which is 0.14 μB per atom, changes by −0.02% when squeezed and by +0.02% when stretched, so d ln m/d ln V is 0.02. The net moment doesn't change.", "In this method a strain lowers the structure's energy, so it is mechanically unstable, and these results are for it with its symmetry kept.", "A slope of under 1 eV in the volume is within the method's error, so even its sign is unsure.", "The remaining notes are on the crystal's structure and ground state.", "The crystal's relaxation began in space group Fm-3m with 9 atoms in the primitive cell, and didn't keep that symmetry.", "Learned potentials relaxed some other structures of this formula and put them higher, and DFT didn't calculate them, so one may still be lower.", "The magnetic order is undecided, since the lowest states are too close to rank with confidence.", "Without a U, the gap in r²SCAN of a compound with moments on an open d shell can be several times too narrow."]}, "run_times": {"this_property": ["r²SCAN relaxation in a fixed cell, 5 runs (9 atoms, 192 k-points, spin-polarised): from 8 s (1 step) to 14 s (5 steps) on 16 vCPUs (AMD EPYC), summing to 59 s.", "r²SCAN single point with band energies, 3 runs (9 atoms, 192 k-points, bands at 37 k-points, spin-polarised): 16 s each on 4 vCPUs (AMD EPYC), summing to 48 s.", "Together these used 19 vCPU-minutes."]}}